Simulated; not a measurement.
{"formula": "SrGd2O4", "space_group": "Pnma", "property": "Bader charges", "method": {"name": "r²SCAN, with Bader's analysis of the density", "program": "our DFT code", "known_error": "In our tests on over 100 crystals, our DFT code's and VASP's mean charges of an element differed by 0.01 e in the median, and by about 0.3 e at most, in perchlorates, where our DFT code's match a calculation with all the electrons."}, "notes": ["A Bader charge is not an oxidation state: in a salt it's usually smaller, and in an alloy it also counts how the atoms share the space.", "Our own script averages the atoms' charges, and gives any maximum of the density on a bond between two like atoms of a non-metal or metalloid to those atoms.", "The remaining notes are on the crystal's structure and ground state.", "The gap in r²SCAN is typically 20 to 30% too narrow, by our tests.", "r²SCAN can choose the wrong magnetic order, or give one to a crystal that really has none."], "structure": {"cell": {"a": 10.131, "b": 3.47, "c": 12.054}, "sites": [["Sr", "4c", 0.2508, 0.25, 0.1487], ["Gd", "4c", 0.4176, 0.25, 0.3888], ["Gd", "4c", 0.4255, 0.25, 0.8875], ["O", "4c", 0.009, 0.25, 0.2841], ["O", "4c", 0.1302, 0.25, 0.5185], ["O", "4c", 0.2146, 0.25, 0.8195], ["O", "4c", 0.4273, 0.25, 0.5794]], "relaxed_in": "r²SCAN", "starting_structure": "a measured one from the Crystallography Open Database"}, "values": {"mean_charges_e": {"Sr": 1.58, "Gd": 2.09, "O": -1.44}, "mean_basin_volumes_Å3": {"Sr": 16.6, "Gd": 14.6, "O": 15.0}}, "ground_state": {"method": "r²SCAN", "program": "our DFT code", "energy_above_hull_meV_per_atom": 0, "magnetic_order": "antiferromagnetic"}, "run_times": {"this_property": ["Our DFT code, r²SCAN single point with Bader charges (28 atoms, 108 k-points, spin-polarised): 92 s on 16 vCPUs (AMD EPYC)."]}}